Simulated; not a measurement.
{"formula": "Cu2SnI4", "space_group": "C2/m", "property": "Bader charges", "method": {"name": "r²SCAN+rVV10, with Bader's analysis of the density", "program": "our DFT code", "known_error": "In our tests on over 100 crystals, our DFT code's and VASP's mean charges of an element differed by 0.01 e in the median, and by about 0.3 e at most, in perchlorates, where our DFT code's match a calculation with all the electrons."}, "notes": ["A Bader charge is not an oxidation state: in a salt it's usually smaller, and in an alloy it also counts how the atoms share the space.", "Our own script averages the atoms' charges, and gives any maximum of the density on a bond between two like atoms of a non-metal or metalloid to those atoms.", "The values leave out spin–orbit coupling.", "The remaining notes are on the crystal's structure and ground state.", "r²SCAN binds monovalent Cu in halides too weakly against divalent Cu and the metal, by 0.3 to 0.5 eV for each Cu atom in our tests against measurement. So it makes the real CuCl, CuBr and CuI unstable, and halides with less Cu too stable.", "r²SCAN+rVV10 puts Cu's and Ag's filled d levels too high, so such a compound's gap is typically 1 to 2 eV too narrow, and can close."], "values": {"mean_charges_e": {"Cu": 0.35, "Sn": 0.95, "I": -0.41}, "mean_basin_volumes_Å3": {"Cu": 16.6, "Sn": 24.9, "I": 43.8}}, "structure": {"cell": {"a": 14.452, "b": 4.315, "c": 7.603, "beta": 98.45}, "sites": [["Cu", "4i", 0.4075, 0, 0.4596], ["Sn", "2a", 0, 0, 0], ["I", "4i", 0.1243, 0, 0.3822], ["I", "4i", 0.364, 0, 0.1244]], "relaxed_in": "r²SCAN+rVV10", "starting_structure": "a calculated one from the Alexandria database"}, "ground_state": {"method": "r²SCAN+rVV10", "program": "our DFT code", "energy_above_hull_meV_per_atom": 59, "magnetic_order": "none"}, "run_times": {"this_property": ["Our DFT code, r²SCAN+rVV10 single point with Bader charges (7 atoms, 160 k-points): 55 s on 4 vCPUs (Intel Xeon)."]}}